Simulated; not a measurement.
{"formula": "Pr5GeSi2", "space_group": "I4/mcm", "property": "surface energy and work function", "of": {"face": "(0 0 1)", "termination": "half a plane of Ge, with 2 Pr at 1.48 Å beneath it as cut"}, "method": {"name": "r²SCAN on a slab", "program": "our DFT code", "known_error": "In our r²SCAN tests on four faces of Fe and Ni, work functions were 0.25 to 1.0 eV too low, and Fe's mean surface energy matched measurement; other magnets' are untested."}, "notes": ["The slab was started in the crystal's magnetic order, and no other was tried at the face.", "The surface stress is rough: in our test on one face of a metal, it went from 0.8 to 1.9 N/m with the mesh and the thickness.", "The moments are sizes, for each element's outermost atoms, however deep those lie. Each is within a sphere whose radius is about 0.4 of its atom's shortest bond, so a change in that bond at the face changes the value by that alone.", "The cut leaves half of one plane on each side, and a face that ends in a whole plane can have very different values.", "The cut breaks 16.0 Pr–Ge (3.27 to 3.52 Å) and 6.4 Pr–Pr (3.37 Å) bonds per nm², for the two new faces together.", "The slab is bare and stoichiometric. A learned potential (PET-OMat) chose its cut and starting positions, from which r²SCAN relaxed it. A reconstruction may have been missed, and no other thickness was tried.", "The remaining notes are on the crystal's structure and ground state.", "Pr is calculated as trivalent, with its 4f electrons held in the core, so their moment and levels are left out. Its PAW file is pslibrary's, regenerated with an added f projector that was set by agreement with VASP.", "r²SCAN can give a metal moments that are too large, or that the real one lacks, and can choose the wrong order."], "caution": "Some of these results are doubtful; see the notes after them.", "values": {"surface_energy_J_per_m2": 0.87, "work_function_eV": 3.22, "tensile_surface_stress_averaged_over_directions_N_per_m": -0.1, "outer_atoms_move_out_from_slab_middle_A": {"Ge": -0.67}, "moment_within_spheres_of_topmost_atoms_μB": {"Pr": 0.09}, "their_moment_within_spheres_in_the_crystal_μB": {"Pr": 0.06}}, "structure": {"cell": {"a": 7.911, "c": 14.094}, "sites": [["Pr", "4c", 0, 0, 0], ["Pr", "16l", 0.1772, 0.6772, 0.1453], ["Ge", "4a", 0, 0, 0.25], ["Si", "8h", 0.3867, 0.8867, 0]], "relaxed_in": "r²SCAN", "starting_structure": "a calculated one from the Materials Project", "slab": {"atoms": 32, "thickness_A": 14.1, "surface_cell": {"a": 7.91, "b": 7.91, "gamma": 90.0}}}, "ground_state": {"method": "r²SCAN", "program": "our DFT code", "energy_above_hull_meV_per_atom": 1, "magnetic_order_without_4f_moments": "ferromagnetic"}, "notes_on_the_results": {"notes": ["The final run, on a finer mesh than the relaxation's, leaves forces of up to 0.14 eV/Å, so the moves are rough.", "Another cut of this face gives 0.87 J/m², as the mean of its two sides."]}, "run_times": {"this_property": ["The learned potential PET-OMat, first guess at the structure, which DFT may not use (16 atoms): 9 s on 4 vCPUs (AMD EPYC).", "The learned potential PET-OMat, screening and relaxations of candidate slabs, 3 runs (at most 96 atoms): from 60 s (1 face) to 5.3 min (14 faces) on 16 vCPUs, summing to 7.5 min.", "Our DFT code, r²SCAN relaxation in a fixed cell, 10 runs (spin-polarised, cell with vacuum): from 2.7 min (32 atoms, 25 k-points, 5 steps) to 17 min (64 atoms, 15 k-points, 5 steps) on 16 vCPUs (Intel Xeon), summing to 75 min.", "Our DFT code, r²SCAN single point, 12 runs (spin-polarised): from 1.9 min (16 atoms, 490 k-points) to 17 min (32 atoms, 280 k-points) on 16 vCPUs (Intel Xeon), summing to 88 min.", "Together these used 46 vCPU-hours.", "These runs were for 7 cuts of its faces together."]}}